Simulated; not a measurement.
{"formula": "IrSiS", "space_group": "P2_1", "property": "orbital make-up of the electronic states", "method": {"name": "r²SCAN, with Löwdin's projections of the states", "program": "our DFT code", "known_error": "In our tests on 61 crystals, our DFT code and VASP agreed within 0.05 eV on a centre and 1 point on a share nine times in ten, but another choice of orbitals often changes a share by 10 to 60% of itself, and typically moves a centre by 0.1 eV, or by 0.3 for an early metal's d and 0.7 for a metal's p."}, "notes": ["Our DFT code projects the states on free atoms' orbitals, made orthogonal by Löwdin's method, and our own script averages over energy, so counts and shares are approximate.", "A shell's centre is the mean energy of the middle 80% of its filled states, over all its element's atoms, and its marks are the means around their 10% and 90% points. Its count includes its share of the bonds, so a formally empty shell has one too.", "Energies are from the valence-band top, and states are counted down to −12 eV, or −17 for Si 3p and S 3p. A shell may have gaps between its marks, so its centre is a mean and needn't be a level. Weight in a distant band can pull a mark far out, and the centre too.", "The shares of the highest filled and the lowest empty state are means over any states that are degenerate with them. Those within 0.3 eV can differ, since a flatter band nearby can outweigh that state.", "The rest of the states lies in shells that aren't named, such as most elements' outer s, or in no orbital, as between the atoms. Most metals' empty p shells aren't projected on, so their neighbours' counts and shares take in part of that weight.", "These states are calculated without spin–orbit coupling, which would split Ir 5d."], "structure": {"cell": {"a": 5.876, "b": 5.864, "c": 5.974, "beta": 112.9}, "sites": [["Ir", "2a", 0.2221, 0, 0.4557], ["Ir", "2a", 0.2284, 0.5012, 0.956], ["Si", "2a", 0.162, 0.8666, 0.0631], ["Si", "2a", 0.3447, 0.3718, 0.3783], ["S", "2a", 0.1656, 0.6138, 0.5585], ["S", "2a", 0.3459, 0.1054, 0.877]], "relaxed_in": "r²SCAN", "starting_structure": "a calculated one from the Alexandria database"}, "values": {"filled_shells": {"Ir 5d": {"electrons_per_atom": 7.9, "centre_eV": -3.14, "lower_mark_eV": -6.2, "upper_mark_eV": -1.1}, "Si 3p": {"electrons_per_atom": 2.5, "centre_eV": -3.59, "lower_mark_eV": null, "upper_mark_eV": -0.8}, "S 3p": {"electrons_per_atom": 4.4, "centre_eV": -4.65, "lower_mark_eV": -7.7, "upper_mark_eV": -1.1}}, "shares_within_0.3_eV_of_the_valence_band_top_percent": {"S 3p": 32, "Ir 5d": 30, "Si 3p": 29, "the rest": 9}, "shares_within_0.3_eV_of_the_conduction_band_bottom_percent": {"Ir 5d": 51, "S 3p": 28, "Si 3p": 11, "the rest": 10}, "shares_of_the_highest_filled_state_percent": {"S 3p": 36, "Ir 5d": 32, "Si 3p": 25, "the rest": 8}, "shares_of_the_lowest_empty_state_percent": {"Ir 5d": 54, "S 3p": 24, "Si 3p": 15, "the rest": 8}}, "ground_state": {"method": "r²SCAN", "program": "our DFT code", "energy_above_hull_meV_per_atom": 41, "magnetic_order": "none"}, "notes_on_the_results": {"notes": ["Part of Si 3p lies far down, among the s bands, which pull its lower mark down to −9.3 eV, so that isn't given as a value.", "The remaining notes are on the crystal's structure and ground state.", "The crystal lies 41 meV per atom above another structure of this formula, one built by analogy with a form of IrSiTe, in space group P2_1/c.", "At its size, the gap in r²SCAN is typically 20 to 40% too narrow, by our tests, and can be under half the real one."]}, "run_times": {"this_property": ["Our DFT code, r²SCAN single point with density of states (12 atoms, 5×5×5 k-mesh, 10×10×10 k-mesh for the density of states): 43 s on 16 vCPUs (AMD EPYC)."]}}